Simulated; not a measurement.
{"fragment": "HfHN", "formula": "HfHN", "face": "HfN(100)", "about": "Part of a network of reactions for the thermal atomic layer deposition of HfN on itself. The slab was cut from the crystal at rev-vdW-DF2's lattice (a = 4.529 Å), and is 6.9 Å thick, with its lowest 50% of atoms held and Hf and N outermost. In rev-vdW-DF2 it had the lowest surface energy of 6 endings with the film's own formula, of 6 low-index faces that aren't polar, each in its smallest cell. In rev-vdW-DF2's tests of this slab with Cl, CO and an adatom, a finer k-mesh than the energies' moved an energy of adsorption by up to 0.02 eV (1.1%), a wider cell (where the site was the same) by 0.01 eV (0.6%), and more held layers by 0.07 eV (3.0%), where the percentages are of those energies' mean size. Its low work function can bring the program's warning of density in the vacuum, but 7.5 Å more vacuum moved the energies of NH₃, NH₂ and Br by at most 0.001 eV (0.1% of their binding). Vibrations are taken on a rigid slab, so by the reduced mass the stretch of a bond to one of its N, other than H's, can be a quarter or more too low.", "method": "Plane-wave PAW DFT. rev-vdW-DF2 made the structures and vibrations, from starts that learned potentials proposed, and r²SCAN+rVV10, optB88-vdW and RPBE are single points on those structures. optB88-vdW is close kin to rev-vdW-DF2, so their agreement shows little, and RPBE has no dispersion, so it binds large fragments too weakly. A star marks what is adsorbed. Each fragment is alone in its cell on a clean face, where a film that grows is crowded and rough. Energies are electronic, with no zero-point energy unless they say so. The slab is Hf40N40, with its lowest 40 atoms held, in a cell of 1.03 nm² by 22.5 Å, with a dipole correction. Its k-mesh is 2×2 shifted for structures and 3×3 for energies, which are extrapolated from a Gaussian smearing of 0.2 eV. Each energy had a search for lower electronic states. rev-vdW-DF2's also tested for a magnet, and the other methods have spin only where it found one. Free molecules and solids were relaxed in rev-vdW-DF2 too, in cells and meshes of their own, and each method has one cutoff for them and the slab. Atoms count as bonded within 1.22 times the sum of their covalent radii plus 0.1 Å, and hollows of different stacking aren't told apart. Wavenumbers are with the slab held still, so by the reduced mass the stretch of a bond to one of its atoms is too low, by up to about half where that atom is much the lighter.", "search": "The learned potential PET-MAD relaxed 40 starts, which were made by docking it at random sites. It then tried 16 changes to the lowest. Another learned potential relaxed 96 more starts. DFT relaxed 2 of the proposed structures.", "known_errors": ["Against 9 binding energies of H, O and small molecules on Ru, Rh and Ir, derived from measurements, the mean absolute error was 0.33 eV (29% of the mean size) in rev-vdW-DF2, 0.49 (43%) in r²SCAN+rVV10, 0.33 (29%) in optB88-vdW and 0.29 (25%) in RPBE. In rev-vdW-DF2, all of them were too strong. RPBE's error is mostly that of NH₃ and two alkanes, which it binds too weakly or not at all. In rev-vdW-DF2, 7 differences between them of over 0.2 eV (0.61 on average) were 25% off, and 100% had the right sign. So rev-vdW-DF2 missed our pass mark (0.2 eV and 25%, with differences under 50% off and 85% right in sign). Trends between faces are barely tested. No measured case had a halogen, a precursor or a large ligand, or was on Mo or a compound.", "In all 26 whole reactions that were checked against tabulated enthalpies (of metal halides, carbonyls and RuO₄), all four methods put the way from the gaseous precursor to the film too far uphill, by a mean 1.6 to 1.9 eV a molecule (47% to 57% of the mean size). Their spread doesn't show this error, and how it's shared among the steps is unknown.", "A random 75 early fragments were searched again, about three times as hard and from another seed. In rev-vdW-DF2 that found a state over 0.1 eV lower (3% of a mean formation energy) in 6 of them, by at most 0.8 eV. The larger ones among them had had about 50 to 65 starts on PET-MAD, where later ones have 112."], "formation_energy_eV": {"reaction": "Hf(solid) + NH3(g) → HfHN* + H2(g)", "rev-vdW-DF2": -0.4, "r²SCAN+rVV10": -0.7, "optB88-vdW": -0.73, "RPBE": 0.02, "range": "0.75 eV, 162% of their mean size (0.33 eV without RPBE)", "signs": "too near zero to tell"}, "in_rev-vdW-DF2": {"bonded": "Hf to 4 Hf and 1 N; H to 1 Hf; N to 1 Hf", "bonds_to_the_slab_Å": {"Hf1–N(s)": [2.11], "Hf1–Hf(s)": [2.99, 3.18, 3.18, 3.19], "H2–Hf(s)": [1.97], "N3–Hf(s)": [1.96]}, "own_bonds_Å": {"Hf1–H2": 2.15, "Hf1–N3": 1.92}, "bader_charge_e": -0.87, "bader_charges_e": {"Hf1": 1.23, "H2": -0.64, "N3": -1.45}, "work_function_eV": {"clean": 2.87, "with_it": 3.54}, "d_band_centre_of_the_bonded_atoms_when_clean_eV": 1.44, "largest_move_of_a_slab_atom_Å": 0.38, "wavenumbers_cm-1": "54 106 149 157 493 638 712 953 1319", "poses_and_their_eV_above_it_on_the_structures_mesh": [["Hf to 4 Hf and 1 N; H to 1 Hf; N to 1 Hf", 0.0], ["Hf to 4 Hf and 1 N; H to 1 Hf; N to 2 Hf", 0.34]], "structure_Å": "Hf1 0.00 0.00 2.10; H2 0.96 1.92 1.93; N3 -0.86 -1.71 2.15; Hf(s) 1.05 2.10 -0.03; Hf(s) 2.09 -1.06 -0.05; Hf(s) -2.11 1.05 -0.05; Hf(s) -1.05 -2.09 0.24; N(s) 0.01 0.02 -0.01"}, "run_times": ["a search for a fragment's poses with the learned potential PET-MAD (83 atoms): 165 s on 16 vCPUs (Intel Xeon).", "relaxations with a learned potential, and not DFT (83 atoms): 14 s on one shared H100.", "rev-vdW-DF2 relaxation of a slab, 3 runs (80 to 83 atoms): 41 to 343 s each on 16 vCPUs (AMD EPYC, Intel Xeon).", "rev-vdW-DF2 single point on a slab, with a search for lower electronic states, 3 runs (80 to 83 atoms): 29 to 629 s each on 16 vCPUs (AMD EPYC, Intel Xeon).", "r²SCAN+rVV10 single point on a slab, with a search for lower electronic states, 2 runs (80 to 83 atoms): 399 to 1,128 s each on 16 vCPUs (Intel Xeon).", "optB88-vdW single point on a slab, with a search for lower electronic states, 2 runs (80 to 83 atoms): 71 to 164 s each on 16 vCPUs (AMD EPYC, Intel Xeon).", "RPBE single point on a slab, with a search for lower electronic states, 2 runs (80 to 83 atoms): 51 to 103 s each on 16 vCPUs (AMD EPYC, Intel Xeon).", "rev-vdW-DF2 force constants of an adsorbate by finite differences in the DFT code (83 atoms): 573 s on 16 vCPUs (Intel Xeon)."]}